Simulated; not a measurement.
{"formula": "Ba2SnP2", "space_group": "P2_1/c", "property": "band gap under pressure", "method": {"name": "r²SCAN+rVV10, from cells of slightly less and more volume with the shape and atoms relaxed, at 0 K", "program": "dft", "known_error": "In our tests of r²SCAN on nine mostly stiff crystals without moments, the gap's dE/d ln V was on average 1.0 eV from the measured one and its dE/dP 7 meV per GPa, though a soft crystal's error per GPa can be many times that."}, "notes": ["The slopes leave out spin–orbit coupling, which can change them."], "caution": "Some of these results are doubtful; see the notes after them.", "values": {"gap_slope_with_pressure_meV_per_GPa": -20.1, "gap_slope_with_log_volume_eV": 0.78, "least_direct_gap_slope_with_log_volume_eV": 0.89, "hydrostatic_bulk_modulus_GPa": 38.8}, "structure": {"cell": {"a": 8.768, "b": 9.68, "c": 7.669, "beta": 104.73}, "sites": [["Ba", "4e", 0.0135, 0.1362, 0.2614], ["Ba", "4e", 0.4527, 0.6596, 0.0835], ["Sn", "4e", 0.3448, 0.051, 0.9869], ["P", "4e", 0.2184, 0.6136, 0.6569], ["P", "4e", 0.2434, 0.1098, 0.6611]], "relaxed_in": "r²SCAN+rVV10", "starting_structure": "a guess, made by putting other elements into another crystal's structure, and relaxing or resizing it with learned potentials"}, "ground_state": {"method": "r²SCAN+rVV10", "program": "dft", "energy_above_hull_meV_per_atom": 26, "band_gap_eV": 0.56, "band_gap_with_spin_orbit_eV": 0.55, "magnetic_order": "none"}, "notes_on_the_results": {"notes": ["With 2% less and more volume (steps of 0.02 in ln V), and the shape and atoms relaxed, the pressure changes by +0.81 and −0.74 GPa, which is a bulk modulus of 38.8 GPa. Each 1% of volume changes a by 0.37%, b by 0.34% and c by 0.32%, and the angles too.", "The r²SCAN+rVV10 gap changes by −15 meV when squeezed and by +16 meV when stretched, so dE/d ln V is 0.78 eV and dE/dP is −20.1 meV per GPa.", "The least direct gap changes by −17 meV when squeezed and by +18 meV when stretched, so its dE/d ln V is 0.89 eV and its dE/dP is −22.9 meV per GPa.", "A slope of under 1 eV in the volume is within the method's error, so even its sign is unsure.", "The remaining notes are on the crystal's structure and ground state.", "At its size, the gap in r²SCAN+rVV10 is typically 20 to 40% too narrow, by our tests, and can be under half the real one."]}, "run_times": {"this_property": ["r²SCAN+rVV10 relaxation in a fixed cell, 7 runs (20 atoms, 72 k-points): from 24 s (1 step) to 86 s (4 steps) on 16 vCPUs (Intel Xeon), summing to 5.4 min.", "r²SCAN+rVV10 single point with band energies, 3 runs (20 atoms, bands at 61 k-points): from 16 s (36 k-points) to 43 s (40 k-points) on 16 vCPUs, summing to 75 s.", "Together these used 1.8 vCPU-hours."]}}